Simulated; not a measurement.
{"formula": "TlNp2Br8", "space_group": "P-1", "property": "Bader charges", "method": {"name": "r²SCAN+U (U = 1 eV on Np), with Bader's analysis of the density", "program": "our DFT code", "known_error": "In our tests on over 100 crystals, our DFT code's and VASP's mean charges of an element differed by 0.01 e in the median, and by about 0.3 e at most, in perchlorates, where our DFT code's match a calculation with all the electrons."}, "notes": ["A Bader charge is not an oxidation state: in a salt it's usually smaller, and in an alloy it also counts how the atoms share the space.", "Our own script averages the atoms' charges, and gives any maximum of the density on a bond between two like atoms of a non-metal or metalloid to those atoms.", "Electrons between the atoms, as in an electride, count as an atom's unless the density has a maximum there.", "The values leave out spin–orbit coupling.", "The remaining notes are on the crystal's structure and ground state.", "The ground state's moments on neptunium are the spins alone, without the orbital moments that spin–orbit coupling brings. The real moments on neptunium, and their order, may be quite different, or they may vanish.", "An order of f orbitals can distort a crystal far more here than it really does.", "r²SCAN+U can choose the wrong magnetic order, or give one to a crystal that really has none."], "caution": "The crystal's structure or ground state is in some doubt; see the notes after the results.", "values": {"mean_charges_e": {"Tl": 0.77, "Np": 2.12, "Br": -0.63}, "mean_basin_volumes_Å3": {"Tl": 32.9, "Np": 20.5, "Br": 33.5}}, "structure": {"cell": {"a": 5.908, "b": 7.519, "c": 8.374, "alpha": 111.27, "beta": 93.97, "gamma": 96.46}, "sites": [["Tl", "1a", 0, 0, 0], ["Np", "2i", 0.4797, 0.6709, 0.3129], ["Br", "2i", 0.0152, 0.6968, 0.2152], ["Br", "2i", 0.2228, 0.3759, 0.4166], ["Br", "2i", 0.3401, 0.9337, 0.6391], ["Br", "2i", 0.4775, 0.7044, 0.9544]], "relaxed_in": "r²SCAN+U (U = 1 eV on Np)", "starting_structure": "a calculated one from the Alexandria database"}, "ground_state": {"method": "r²SCAN+U", "program": "our DFT code", "energy_above_hull_meV_per_atom": 52, "magnetic_order": "ferromagnetic", "kind_of_order_is_decided_in_this_method": false}, "notes_on_the_results": {"notes": ["The remaining notes are on the crystal's structure and ground state.", "The crystal's relaxation moved far from the starting structure.", "The crystal's relaxation began in space group C2/m with 11 atoms in the primitive cell, and didn't keep that symmetry.", "The magnetic order is undecided, since the lowest states are too close to rank with confidence.", "The crystal comes out as a metal with its U, which suits insulators: a U favours moments, and an order of charges or orbitals that would open a gap can be missed.", "Spin–orbit coupling takes the ground state's density of states at the Fermi level from 0.31 to 0.40 per eV per atom."]}, "run_times": {"this_property": ["Our DFT code, r²SCAN+U single point with Bader charges (11 atoms, 360 k-points, spin-polarised): 3.6 min on 16 vCPUs (Intel Xeon)."]}}